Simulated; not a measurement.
{"formula": "Al4SnSe7", "space_group": "Pc", "property": "point defect", "of": {"defect": "Se on Sn's site"}, "method": {"name": "DD-RSH-CAM supercell at one k-point, with the atoms held where r²SCAN+rVV10 left them after a search in PBEsol, and corrected for its size", "program": "VASP 6.6.1, with our DFT code for the band gap and the permittivities, and pydefect 0.10.1 for the correction"}, "notes": ["Charges from +2 to −4 were calculated, in a supercell of 48 atoms whose images lie 10.1 Å apart. There, at one mean-value k-point, away from Γ, VASP relaxed 28 defect structures with PBEsol, and then, with r²SCAN+rVV10, the best at each charge that the defect held. A relaxation stops, often at its first step in the second functional, once it is predicted to gain under 4 meV more in the first or 8 meV in the second, and that gain is counted. One that runs out of steps may have up to 50 meV left. The size correction (after Kumagai and Oba) uses a static permittivity of 7.3 to 19.4 by axis.", "VASP then ran DD-RSH-CAM on seven of the defect's structures and on the perfect cell, with the atoms held. Those are the states that were stable in r²SCAN or might become so, and the hybrid hasn't tested any other charge. The valence-band top is the perfect cell's highest level, moved by r²SCAN's step from its k-point to the true top, and the gap of 3.6 eV is DD-RSH-CAM's by our DFT code. These values leave out spin–orbit coupling, which narrows the ground state's gap by 0.07 eV. DD-RSH-CAM's share of exact exchange falls from 100% at short range to 18% at long range, which is the inverse of the crystal's electronic permittivity, and is half way between at 0.4 Å.", "The remaining notes are on the crystal's structure and ground state.", "The gap in r²SCAN+rVV10 is typically 20 to 30% too narrow, by our tests."], "caution": "Some of these results are doubtful; see the notes after them.", "structure": {"cell": {"a": 7.597, "b": 6.685, "c": 13.022, "beta": 106.45}, "sites": [["Al", "2a", 0, 0.0598, 0], ["Al", "2a", 0.2489, 0.4235, 0.5067], ["Al", "2a", 0.3708, 0.2467, 0.2404], ["Al", "2a", 0.5041, 0.0722, 0.0025], ["Sn", "2a", 0.8457, 0.3657, 0.1917], ["Se", "2a", 0.0914, 0.0582, 0.1922], ["Se", "2a", 0.2144, 0.2437, 0.9266], ["Se", "2a", 0.3669, 0.4165, 0.693], ["Se", "2a", 0.4807, 0.2654, 0.4364], ["Se", "2a", 0.6058, 0.053, 0.1946], ["Se", "2a", 0.7304, 0.2618, 0.9534], ["Se", "2a", 0.958, 0.2732, 0.4354]], "relaxed_in": "r²SCAN+rVV10", "starting_structure": "a guess, made by putting other elements into another crystal's structure, and relaxing or resizing it with learned potentials"}, "values": {"host_band_gap_eV": 3.65, "stable_charges": [2, 1, 0, -2, -4], "further_charges_may_be_stable": true, "transition_levels": [{"charges": "+2/+1", "above_valence_band_eV": 0.58, "below_conduction_band_eV": 3.07}, {"charges": "+1/0", "above_valence_band_eV": 0.91, "below_conduction_band_eV": 2.74}, {"charges": "0/-2", "above_valence_band_eV": 1.78, "below_conduction_band_eV": 1.87}, {"charges": "-2/-4", "above_valence_band_eV": 2.87, "below_conduction_band_eV": 0.78}]}, "ground_state": {"method": "r²SCAN+rVV10", "program": "our DFT code", "energy_above_hull_meV_per_atom": 0, "magnetic_order": "none"}, "notes_on_the_results": {"notes": ["As the Fermi level rises through the gap, the defect's charge goes from +2 to +1, then 0, then −2, then −4. (+2/+1) lies 0.58 eV above the valence-band top and 3.07 eV below the conduction-band bottom. (+1/0) lies 0.91 eV above the valence-band top and 2.74 eV below the conduction-band bottom. (0/−2) lies 1.78 eV above the valence-band top and 1.87 eV below the conduction-band bottom. It takes more than one electron at once, but there the charge −1 lies 0.05 eV higher, so near that a negative U isn't shown. (−2/−4) lies 2.87 eV above the valence-band top and 0.78 eV below the conduction-band bottom. It takes more than one electron at once (negative U), and there the charge −3 lies 0.32 eV higher.", "Counting from the valence-band top, the study from r²SCAN+rVV10's energies, in HSE06's gap of 3.2 eV, has (+2/+1) at 0.32 eV; (+1/0) at 0.62 eV; (0/−1) at 1.43 eV; (−1/−2) at 1.45 eV; (−2/−4) at 2.50 eV. That puts (+2/+1) 2.89 eV, (+1/0) 2.59 eV, (0/−1) 1.78 eV, (−1/−2) 1.76 eV and (−2/−4) 0.71 eV below HSE06's conduction-band bottom.", "At a charge of +2, it has 4 Se at 2.47 to 2.75 Å, where Sn had 4 Se at 2.78 to 3.11 Å, and lies 0.7 Å off the site, and one Se atom has moved 0.8 Å towards the defect's site. At a charge of +1, with one unpaired electron and 83% of the atoms' spin on two Se, it has 3 Se at 2.40 to 2.74 Å, where Sn had 4 Se at 2.78 to 3.11 Å (of which 1 Se is now 2.99 Å away), and lies 0.6 Å off the site. At a charge of 0, it has 3 Se at 2.46 to 2.97 Å and 1 Al at 2.79 Å, where Sn had 4 Se at 2.78 to 3.11 Å (of which 2 Se are now 3.89 to 4.42 Å away), and lies 1.6 Å off the site. At a charge of −2, it has 2 Al at 2.41 to 2.90 Å and 1 Se at 2.41 Å, where Sn had 4 Se at 2.78 to 3.11 Å (of which 3 Se are now 3.81 to 3.95 Å away), and lies 1.8 Å off the site, and 2 Se atoms have moved 0.7 to 0.9 Å away from the defect's site. At a charge of −4, it has 3 Al at 2.38 to 2.59 Å, where Sn had 4 Se at 2.78 to 3.11 Å (of which 4 Se are now 3.44 to 4.48 Å away), and lies 2.1 Å off the site, and one Se atom has moved 1.5 Å away from the defect's site.", "At a charge of 0, DD-RSH-CAM leaves a force of 0.8 eV/Å, net of any in the perfect cell, on an atom, so that state might gain up to some tenths of an eV by relaxing.", "At a charge of +2 and −4 at least one starting structure didn't settle, or rearranged the whole cell, and is left out.", "At a charge of −4 it has moved so far that it is really an interstitial beside a vacancy. Only the nearest neighbours are listed, so longer bonds may be left out.", "In the study in r²SCAN, the last hole at a charge of +2 is bound hardly more deeply, if at all, than one that traps itself in the perfect crystal, which gains perhaps 0.23 eV with its self-interaction avoided. So it may belong or pass to the host, and that charge may not be stable."], "on_the_method": {"known_error": "This sort of defect wasn't checked systematically, but donors' levels deeper than 0.1 eV were 0.4 eV from measured ones on average, and anion vacancies' 0.2 eV."}}, "run_times": {"this_property": ["Our DFT code, r²SCAN DFPT permittivity and Born charges with their ground state (24 atoms, 24 k-points, further k-points of its own for the field's response): 96 s on 16 vCPUs (AMD EPYC).", "Our DFT code, RPA@r²SCAN dielectric matrix at one q-point with its ground state (24 atoms, 2 k-points, 2,646 empty bands, 100 eV screening cutoff): 3.0 min on 16 vCPUs (AMD EPYC).", "Our DFT code, DD-RSH-CAM single point (24 atoms, 18 k-points): 3.3 min on 32 vCPUs (AMD EPYC).", "Our DFT code, DD-RSH-CAM's screened stand-in single point with band energies (24 atoms, 18 k-points, bands at 5 k-points): 4.8 min on 32 vCPUs (AMD EPYC).", "Our DFT code, r²SCAN single point (24 atoms, 18 k-points): 26 s on 4 vCPUs (AMD EPYC).", "Our DFT code, r²SCAN single point (24 atoms, 72 k-points): 26 s on 16 vCPUs (AMD EPYC).", "Our DFT code, r²SCAN single point with band energies, 5 runs (24 atoms): from 15 s (18 k-points, bands at 8 k-points) to 51 s (18 k-points, bands at 69 k-points) on 16 vCPUs (AMD EPYC), summing to 2.4 min.", "Our DFT code, HSE06 single point with band energies (24 atoms, 18 k-points, bands at 5 k-points): 4.8 min on 32 vCPUs (AMD EPYC).", "Our DFT code, r²SCAN DFPT Γ-point phonons, permittivity and Born charges with their ground state (24 atoms, 18 k-points, further k-points of its own for the field's response): 2.7 min on 16 vCPUs (AMD EPYC).", "Our DFT code, r²SCAN DFPT Γ-point phonons with their ground state (24 atoms, 60 k-points): 3.5 min on 16 vCPUs (AMD EPYC).", "pydefect, finite-size charge corrections, 35 runs: 2 to 3 s each on 4 vCPUs, summing to 77 s.", "Its runs, timed or not, include those on the perfect crystal, and the semilocal search for the defect's structures."]}}